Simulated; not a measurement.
{"material": "amorphous Si₇₆Al₁₈B₆ oxide", "family": "silicate glasses and oxynitrides", "design": {"base": "Si", "second": "Al", "second_percent": 18, "third": "B", "third_percent": 6, "fourth": null, "fourth_percent": 0, "nitrogen": 0}, "nominal_atomic_percent": {"Al": 6.25, "B": 2.08, "O": 65.28, "Si": 26.39}, "method": "One cell of this glass, which learned potentials quenched from the melt and DFT then relaxed. One cell's values scatter about the glass's. Springs kept the hot anions from pairing. So fast a quench leaves more disorder than a real glass has, and the composition may really crystallise or unmix. VASP then calculated the cells in r²SCAN+rVV10 at one k-point, without spin. A cell counts as relaxed if no force is over 0.15 eV/Å. A learned potential proposes how the ions follow a strain or a field, and directions in which it slides are pinned. That can leave one cell's modulus a fifth too high. The moduli are Voigt's averages, an upper bound. Neighbours are counted within 1.32 times the cation's usual distance to its three nearest anions, and their means are over the cations. The mean bond length averages each kind of bond's median. The formation energy is from the elements' crystals and molecules, whose runs had their own cutoff and k-meshes, with no correction. The electrons' responses are plain r²SCAN's. The spectrum is of independent electrons on a finer mesh, with the empty bands raised by HSE06's shift. Tauc's line is fitted where α is 30,000 to 200,000 per cm, and no gap is given where it ends well below the cells' lowest transitions. The index is at 633 nm, from ε∞ in a finite field, with that spectrum's dispersion.", "check_against_measurements": {"summary": "Against measurements on dense films and bulk glasses of oxides and oxynitrides, this method's mean error, and its root-mean-square error in a change, were: density 1% low and 5% (45 cases); Young's modulus 18% low and 21% (29 cases); index 1% high and 3% (34 cases); dielectric constant κ 3% low and 37% (76 cases); Tauc gap 13% low and 23% (31 cases, and 1 with no value). Over amorphous materials of all sorts, they were 1% high and 2% for 50 bond lengths, and 1% high and 13% for 53 coordination numbers. No formation energy or thermal conductivity was compared.", "properties": {"density": {"bar": "met", "least_change_taken_as_resolved": "12%"}, "Young's modulus": {"bar": "missed, with an error in a change of 21% (23% among films), against a bar of 11% and 64% for predicting no change", "least_change_taken_as_resolved": "26%"}, "refractive index": {"bar": "missed, with an error in a change of 4.1% among films, against a bar of 3.5% and 19% for predicting no change", "least_change_taken_as_resolved": "7%"}, "dielectric constant κ": {"bar": "missed, with an error in a change of 37% (45% among films), against a bar of 15% and 90% for predicting no change", "least_change_taken_as_resolved": "57%"}, "Tauc gap": {"bar": "missed, with an error in a change of 23%, against a bar of 9% and 39% for predicting no change", "least_change_taken_as_resolved": "26%"}, "mean bond length": {"bar": "missed, with an error in a change of 2.7% among films, against a bar of 2% and 22% for predicting no change", "least_change_taken_as_resolved": "4%"}, "mean coordination number": {"bar": "missed, with an error in a change of 13% (15% among films), against a bar of 10% and 69% for predicting no change", "least_change_taken_as_resolved": "17%"}}}, "atoms_in_the_cell": {"Al": 6, "B": 2, "O": 64, "Si": 26}, "density_g_per_cm3": 2.228, "youngs_modulus_gpa": 52.562, "mean_coordination": 3.941, "mean_bond_length_angstrom": 1.632, "formation_energy_ev_per_atom": -2.93, "static_dielectric_constant": 4.479, "refractive_index": 1.475, "tauc_gap_ev": 7.031, "bulk_modulus_gpa": 32.983, "shear_modulus_gpa": 21.29, "electronic_dielectric_constant": 2.152, "hse06_gap_between_levels_at_gamma_ev": 6.257, "failures": [], "structure_from_the_learned_potential": {"cubic_cell_side_angstrom": 11.363, "positions_angstrom": {"Al": [[2.788, 8.901, 0.427], [5.902, 8.542, 8.169], [7.972, 6.682, 7.881], [6.501, 2.476, 4.62], [5.502, 3.619, 9.282], [7.165, 7.52, 3.5]], "B": [[0.247, 3.252, 9.72], [5.682, 0.075, 5.717]], "O": [[10.92, 11.342, 4.173], [4.444, 4.989, 9.554], [8.514, 9.23, 11.312], [1.174, 6.873, 9.421], [11.089, 8.908, 10.294], [0.519, 5.215, 3.356], [8.496, 5.857, 6.388], [7.379, 3.767, 5.252], [7.054, 8.314, 1.802], [9.181, 9.82, 6.44], [6.109, 6.828, 8.712], [1.496, 7.752, 0.465], [7.237, 1.352, 3.555], [2.082, 9.343, 9.37], [5.005, 3.032, 3.968], [3.281, 0.924, 6.884], [0.212, 2.39, 8.661], [2.142, 4.056, 1.635], [7.279, 11.026, 1.53], [6.73, 10.689, 6.082], [0.656, 11.354, 10.493], [10.445, 6.521, 11.066], [2.549, 10.56, 0.689], [6.55, 9.375, 9.53], [7.169, 8.217, 6.949], [10.779, 4.315, 9.783], [7.772, 2.281, 1.073], [3.785, 7.959, 4.903], [7.548, 8.865, 4.444], [4.339, 8.644, 1.099], [2.431, 9.909, 5.952], [4.577, 9.09, 7.247], [2.619, 4.062, 4.266], [6.8, 3.874, 8.077], [1.13, 3.087, 10.736], [7.789, 6.026, 3.852], [8.682, 5.321, 9.031], [0.208, 2.556, 3.748], [9.628, 4.318, 4.172], [8.885, 10.429, 9.057], [5.409, 7.105, 2.919], [4.045, 3.456, 6.402], [4.739, 2.208, 8.625], [2.007, 0.76, 4.594], [8.683, 7.815, 9.037], [9.594, 0.858, 7.459], [8.499, 2.769, 9.789], [5.744, 1.456, 6.108], [10.929, 3.591, 1.606], [0.168, 10.617, 1.674], [4.565, 11.051, 5.029], [3.795, 7.541, 9.736], [9.474, 3.356, 7.366], [5.669, 6.671, 0.047], [2.509, 7.604, 7.279], [9.31, 9.656, 2.492], [2.949, 6.285, 2.943], [8.654, 4.638, 0.169], [1.337, 1.518, 1.299], [6.246, 3.577, 10.841], [11.31, 10.332, 8.071], [4.66, 5.524, 4.88], [9.494, 0.865, 2.232], [0.146, 1.834, 6.148]], "Si": [[0.457, 1.271, 4.667], [10.339, 10.942, 2.698], [7.699, 9.383, 5.935], [8.332, 3.73, 8.458], [1.008, 3.076, 0.983], [8.34, 5.015, 4.994], [8.083, 9.637, 1.415], [3.357, 8.633, 6.328], [3.029, 0.001, 5.579], [10.867, 3.933, 3.244], [7.886, 1.084, 2.126], [10.559, 2.14, 7.413], [4.129, 6.716, 3.956], [1.196, 0.035, 0.69], [8.149, 9.16, 9.73], [9.739, 10.657, 7.726], [0.578, 10.055, 9.531], [0.346, 7.469, 10.721], [5.545, 7.673, 1.3], [4.426, 2.049, 7.098], [2.06, 4.91, 3.01], [7.758, 3.283, 11.187], [4.109, 3.974, 4.87], [2.399, 7.778, 8.88], [9.657, 5.261, 10.427], [5.022, 6.41, 9.884]]}}, "structure_relaxed_by_dft": {"cubic_cell_side_angstrom": 11.303, "positions_angstrom": {"Al": [[2.781, 8.848, 0.492], [5.856, 8.514, 8.155], [7.909, 6.657, 7.844], [6.45, 2.443, 4.624], [5.426, 3.573, 9.259], [7.163, 7.443, 3.455]], "B": [[0.233, 3.251, 9.657], [5.658, 0.069, 5.683]], "O": [[10.878, 11.29, 4.161], [4.374, 4.951, 9.486], [8.531, 9.21, 11.255], [1.164, 6.835, 9.376], [11.036, 8.886, 10.214], [0.5, 5.222, 3.319], [8.44, 5.842, 6.355], [7.327, 3.74, 5.24], [7.052, 8.239, 1.771], [9.154, 9.741, 6.37], [6.076, 6.783, 8.657], [1.48, 7.719, 0.485], [7.204, 1.306, 3.588], [2.076, 9.306, 9.255], [4.951, 2.978, 3.972], [3.252, 0.876, 6.85], [0.178, 2.377, 8.609], [2.148, 4.07, 1.615], [7.231, 10.942, 1.543], [6.713, 10.639, 6.049], [0.667, 0.022, 10.416], [10.367, 6.508, 11.024], [2.565, 10.511, 0.673], [6.521, 9.314, 9.525], [7.118, 8.185, 6.929], [10.691, 4.306, 9.74], [7.693, 2.264, 1.105], [3.847, 7.934, 4.877], [7.491, 8.786, 4.411], [4.335, 8.586, 1.133], [2.401, 9.837, 5.876], [4.543, 9.081, 7.23], [2.582, 4.062, 4.262], [6.711, 3.82, 8.044], [1.141, 3.105, 10.654], [7.809, 5.955, 3.786], [8.581, 5.293, 9.002], [0.241, 2.55, 3.668], [9.597, 4.245, 4.189], [8.83, 10.396, 8.975], [5.422, 7.019, 2.895], [3.987, 3.424, 6.406], [4.672, 2.148, 8.63], [2.025, 0.781, 4.534], [8.657, 7.775, 8.991], [9.526, 0.865, 7.342], [8.419, 2.749, 9.764], [5.699, 1.444, 6.106], [10.866, 3.6, 1.56], [0.187, 10.568, 1.654], [4.554, 10.982, 4.978], [3.782, 7.512, 9.681], [9.39, 3.357, 7.327], [5.645, 6.607, 0.036], [2.516, 7.531, 7.219], [9.284, 9.583, 2.504], [2.947, 6.278, 2.939], [8.579, 4.625, 0.204], [1.348, 1.533, 1.282], [6.17, 3.572, 10.818], [11.259, 10.311, 7.989], [4.654, 5.476, 4.877], [9.442, 0.85, 2.215], [0.16, 1.883, 6.088]], "Si": [[0.476, 1.29, 4.621], [10.306, 10.877, 2.688], [7.66, 9.322, 5.893], [8.247, 3.704, 8.425], [1.022, 3.085, 0.959], [8.309, 4.97, 4.977], [8.067, 9.574, 1.415], [3.351, 8.588, 6.288], [3.016, 11.289, 5.519], [10.809, 3.922, 3.203], [7.831, 1.059, 2.143], [10.487, 2.152, 7.342], [4.146, 6.672, 3.945], [1.214, 0.053, 0.668], [8.129, 9.123, 9.683], [9.689, 10.609, 7.643], [0.592, 10.03, 9.449], [0.333, 7.447, 10.669], [5.539, 7.605, 1.289], [4.378, 2.013, 7.094], [2.047, 4.913, 2.997], [7.682, 3.271, 11.165], [4.067, 3.938, 4.872], [2.387, 7.737, 8.819], [9.575, 5.249, 10.389], [4.983, 6.36, 9.82]]}}, "run_times": ["melt and quench on the learned potential PET-MAD-S 1.6 (with VASP's single points, to correct its pressure), 6 runs (98 atoms): 5,782 to 10,443 s each on 4 vCPUs (AMD EPYC).", "r²SCAN+rVV10 relaxation in VASP, 6 runs (98 atoms): 225 to 1,496 s each on 16 vCPUs (AMD EPYC, Intel Xeon).", "r²SCAN response to a field in VASP, 4 runs (98 atoms): 878 to 1,604 s each on 16 vCPUs (AMD EPYC, Intel Xeon).", "r²SCAN+rVV10 force constants in VASP, 4 runs (98 atoms): 401 to 1,010 s each on 16 vCPUs (AMD EPYC, Intel Xeon).", "r²SCAN+rVV10 elastic constants in VASP, 6 runs (98 atoms): 596 to 1,481 s each on 16 vCPUs (AMD EPYC).", "HSE06 levels in VASP, 4 runs (98 atoms): 117 to 183 s each on 16 vCPUs (AMD EPYC).", "r²SCAN optical spectrum in VASP, 4 runs (98 atoms): 370 to 722 s each on 16 vCPUs (AMD EPYC, Intel Xeon).", "r²SCAN response to a field in VASP (again, by damped steps, as the Born charges had missed their sum rule) (98 atoms): 1,934 s on 16 vCPUs (AMD EPYC)."]}